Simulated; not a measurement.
{"formula": "LiCoO2", "space_group": "R-3m", "property": "the electronic and static permittivities, Born charges and optical vibrations at Γ", "method": {"name": "the dielectric response, starting from the crystal as relaxed in PBE+U (U = 3.32 eV on Co)", "program": "our DFT code", "run_in": "PBE+U", "as_run": ["Our DFT code calculated the response to a field and the vibrations at Γ by perturbation theory in PBE+U, for the relaxed crystal."], "by_quantity": ["birefringence: PBE+U, of the electrons alone, at long wavelengths; in size", "refractive index: PBE+U, of the electrons alone, at long wavelengths"], "in_general": "Perturbation theory gives the electronic permittivity and, except in most magnets, the Born charges. Where it can't take the ground state's functional, another stands in. Harmonic vibrations give the ions' part. Against measurements, r²SCAN's electronic permittivity was typically 5% off (HSE06's 2%), at worst 31% high or 66% low, and the top frequency 3%. Across 120 crystals, r²SCAN's static permittivity was typically 4% off below 20, and 21% above. Our DFT code gives the electrons' response and force constants. A repeat uses VASP. Our own scripts take slopes where runs give only forces or Berry phases, impose symmetry and sum rules, find the modes, and apply Gonze and Lee's formulas."}, "notes": ["Our DFT code calculated the response to a field and the vibrations at Γ by perturbation theory in PBE+U, for the relaxed crystal."], "values": {"electronic_permittivity": 5.93, "static_permittivity": 14.6, "refractive_index": 2.434, "birefringence": 0.637, "lowest_optical_vibration_at_Γ_in_cm⁻¹": 218, "highest_vibration_at_Γ_without_the_longitudinal_shift_in_cm⁻¹": 580, "highest_vibration_at_Γ_with_the_longitudinal_shift_in_cm⁻¹": 664}, "structure": {"cell": {"a": 2.841, "c": 14.136}, "sites": [["Li", "3a", 0, 0, 0], ["Co", "3b", 0, 0, 0.5], ["O", "6c", 0, 0, 0.2395]], "relaxed_in": "PBE+U (U = 3.32 eV on Co)", "starting_structure": "a measured one from the Crystallography Open Database"}, "notes_on_the_results": {"notes": ["Electronic permittivity ε∞, with the ions held: 6.91 in the plane of a and b and 3.97 along c, with a mean of 5.93. Well below the gap and above the vibrations, the mean gives a refractive index of 2.434, and the birefringence is 0.637, with the lower index for a field along c.", "Born charges in e, as means over directions: Li +1.35 (principal values +1.17, +1.17 and +1.72), Co +2.24 (principal values +0.88, +2.92 and +2.92), O −1.80 (principal values −2.04, −2.04 and −1.30).", "Static permittivity, with the ions free and the cell held: 16.7 in the plane of a and b and 10.5 along c, with a mean of 14.6. Of the 8.69 that the ions add to the mean, 4.13 comes from the vibration at 218 cm⁻¹ (kinetic energy 93% Li), 2.37 from that at 529 cm⁻¹ (65% O and 35% Co) and 2.08 from that at 372 cm⁻¹ (88% Li and 12% O). The polar vibrations' mean frequency, weighted by what each adds and taken over inverse squares, is 280 cm⁻¹.", "Optical vibrations at Γ, without the longitudinal shift, in cm⁻¹: 218* (×2), 372*, 473 (×2), 529* (×2), 575, 580*. Those marked * are infrared-active. The lowest one's kinetic energy is 93% Li, and the highest one's 55% O and 39% Co. With the field that a long polar wave brings, the highest frequency in any direction is 664 cm⁻¹, and that vibration's kinetic energy is 67% O and 28% Co."]}, "run_times": {"this_calculation": ["Our DFT code, PBE+U DFPT Γ-point phonons, permittivity and Born charges with their ground state (4 atoms, 500 k-points): 18 s on 4 vCPUs (AMD EPYC)."]}}